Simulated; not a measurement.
{"series": "The size of Os on a site of Ga in crystals with a gap, at the charge -1", "what_changes": "the host", "about": "These values are gathered from the members' own records, and the series may have further members that aren't given here. A pair of members is compared in the methods that have both. The methods disagree on it if two put it in opposite orders, each by more than any stated margin, and it's otherwise too close to tell if one is within that margin. Signs are counted likewise. A percentage is null where the mean size is within the margin. Agreement between methods doesn't show that they're right.", "quantities": [{"quantity": "the relaxation volume with the Fermi level tied to the valence band's edge, in Å³", "methods_and_checks": ["Plane-wave PAW DFT, from supercells' stresses, with each method on its own lattice. Against measurements, and as a share of their mean size, HSE06 missed the volumes of 12 dopants in Si, Ge, GaAs and diamond by 20% on average, the pressure shifts of 16 levels in Si, Ge, GaAs and InP by 19%, and the traceless dipoles of 6 defects in Si and diamond by 26%, with every clear sign right. Most of those levels' shifts are largely the band's own. No other host was checked, and so no oxide or nitride."], "members": [{"member": "zinc-blende GaAs", "HSE06": -1.5, "DD-r²SCAN": -0.9, "r²SCAN": -0.6}, {"member": "zinc-blende GaP", "HSE06": -3.6, "DD-r²SCAN": -3.2, "r²SCAN": -3.3}], "agreement": {"margin": 0.7, "all methods": {"on_each_member's_sign": {"agree": 1, "disagree": 0, "too_close_to_tell": 1}, "on_each_pair's_order": {"agree": 1, "disagree": 0}}, "DD-r²SCAN against HSE06": {"on_each_member's_sign": {"agree": 2, "disagree": 0}, "on_each_pair's_order": {"agree": 1, "disagree": 0}, "mean_difference": 0.5, "mean_absolute_difference_as_percent_of_the_mean_size": 19.6, "mean_absolute_difference_in_changes_between_members_as_percent_of_their_mean_size": 9.5}, "r²SCAN against HSE06": {"on_each_member's_sign": {"agree": 1, "disagree": 0, "too_close_to_tell": 1}, "on_each_pair's_order": {"agree": 1, "disagree": 0}, "mean_difference": 0.6, "mean_absolute_difference_as_percent_of_the_mean_size": 23.5, "mean_absolute_difference_in_changes_between_members_as_percent_of_their_mean_size": 28.6}}}]}